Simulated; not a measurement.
{"formula": "Ba3SrMg2Si4O14", "space_group": "Cm", "property": "electronic permittivity and Born charges", "method": {"name": "HSE06 perturbation theory, with the ions held, on the structure from r²SCAN", "program": "dft", "known_error": "In our tests of HSE06 on 19 crystals without moments, the electronic permittivity was typically 2% from the measured one, and at worst 35% too low."}, "notes": ["The indices and the reflectance, at normal incidence, hold well below the gap and above the vibrations, and the polarisability is by Clausius and Mossotti's relation. A single permittivity is a mean over directions, and the single index and the reflectance follow from the mean electronic permittivity. The principal indices are listed lowest first, and the birefringence is their spread.", "Tensors have x along a and y in the plane of a and b, and a Born tensor is that of the atom at its site's listed position, with a row for each direction of the field. An element's sites are numbered in the structure's order.", "The structure's stability wasn't tested in HSE06.", "The remaining notes are on the crystal's structure and ground state.", "The gap in r²SCAN is typically 20 to 30% too narrow, by our tests."], "structure": {"cell": {"a": 11.496, "b": 11.617, "c": 5.345, "beta": 90.53}, "sites": [["Ba", "2a", 0, 0, 0], ["Ba", "4b", 0.1613, 0.3345, 0.9776], ["Sr", "2a", 0.3289, 0, 0.9949], ["Mg", "4b", 0.413, 0.2492, 0.4835], ["Si", "2a", 0.5185, 0, 0.4359], ["Si", "2a", 0.7974, 0, 0.4444], ["Si", "4b", 0.1694, 0.1354, 0.5338], ["O", "2a", 0.1695, 0, 0.6394], ["O", "2a", 0.5114, 0, 0.7358], ["O", "2a", 0.6583, 0, 0.3515], ["O", "2a", 0.8015, 0, 0.7447], ["O", "4b", 0.0522, 0.191, 0.6547], ["O", "4b", 0.173, 0.1354, 0.2332], ["O", "4b", 0.2819, 0.191, 0.6767], ["O", "4b", 0.3521, 0.3863, 0.3103], ["O", "4b", 0.4649, 0.1132, 0.2949]], "relaxed_in": "r²SCAN", "starting_structure": "a calculated one from the Materials Project"}, "values": {"electronic_permittivity": 2.72, "refractive_index": 1.65, "principal_refractive_indices": [1.639, 1.643, 1.665], "birefringence": 0.026, "reflectance_below_the_gap": 0.06, "electronic_polarisability_Å3_per_formula_unit": 31.0, "electronic_permittivity_tensor": [[2.69, 0, 0], [0, 2.7, 0], [0, 0, 2.77]], "born_charges_e": [{"site": "Ba1", "mean": 2.61, "tensor": [[2.96, 0, -0.16], [0, 2.13, 0], [-0.02, 0, 2.73]]}, {"site": "Ba2", "mean": 2.6, "tensor": [[2.16, 0.01, -0.01], [-0.02, 2.88, 0.21], [0, 0.07, 2.74]]}, {"site": "Sr", "mean": 2.45, "tensor": [[2.7, 0, 0.14], [0, 2.07, 0], [0, 0, 2.59]]}, {"site": "Mg", "mean": 2.0, "tensor": [[2.21, -0.03, 0.01], [0, 2.2, 0.01], [0.03, 0, 1.59]]}, {"site": "Si1", "mean": 2.91, "tensor": [[2.93, 0, -0.02], [0, 2.7, 0], [-0.01, 0, 3.11]]}, {"site": "Si2", "mean": 2.92, "tensor": [[2.89, 0, 0.01], [0, 2.68, 0], [-0.05, 0, 3.2]]}, {"site": "Si3", "mean": 2.91, "tensor": [[2.67, 0.02, 0.01], [0, 2.93, -0.03], [-0.06, 0.08, 3.13]]}, {"site": "O1", "mean": -1.94, "tensor": [[-1.29, 0, 0.05], [0, -2.88, 0], [0.06, 0, -1.65]]}, {"site": "O2", "mean": -1.85, "tensor": [[-1.71, 0, 0.08], [0, -1.46, 0], [0.02, 0, -2.38]]}, {"site": "O3", "mean": -1.96, "tensor": [[-2.9, 0, -0.02], [0, -1.32, 0], [0, 0, -1.66]]}, {"site": "O4", "mean": -1.9, "tensor": [[-1.78, 0, -0.1], [0, -1.47, 0], [-0.03, 0, -2.44]]}, {"site": "O5", "mean": -1.83, "tensor": [[-2.01, 0.11, 0.07], [0.21, -1.76, -0.17], [0.07, -0.13, -1.7]]}, {"site": "O6", "mean": -1.87, "tensor": [[-1.45, -0.05, -0.04], [-0.03, -1.76, 0.09], [-0.03, 0.03, -2.4]]}, {"site": "O7", "mean": -1.8, "tensor": [[-1.98, -0.11, -0.09], [-0.19, -1.74, -0.22], [-0.04, -0.15, -1.7]]}, {"site": "O8", "mean": -1.83, "tensor": [[-1.76, 0.19, 0.16], [0.11, -2.0, -0.11], [0.09, -0.08, -1.72]]}, {"site": "O9", "mean": -1.8, "tensor": [[-1.73, 0.22, -0.11], [0.13, -1.98, 0.14], [-0.05, 0.1, -1.69]]}]}, "ground_state": {"method": "r²SCAN", "program": "dft", "energy_above_hull_meV_per_atom": 1, "magnetic_order": "none"}, "run_times": {"this_property": ["HSE06 single point (24 atoms, 8 k-points): 18 s on 16 vCPUs (AMD EPYC).", "HSE06 DFPT permittivity and Born charges with their ground state (24 atoms, 8 k-points, further k-points of its own for the field's response): 81 s on 16 vCPUs (AMD EPYC).", "Together these used 26 vCPU-minutes."]}}